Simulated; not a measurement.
{"formula": "Bi12GeO20", "space_group": "I23", "property": "the electronic permittivity and Born charges in a chosen functional, on the same structure", "method": {"name": "the electrons' response, starting from the crystal as relaxed in r²SCAN", "program": "our DFT code", "settings": {"functional": "r2scan"}, "run_in": "r²SCAN", "as_run": ["Our DFT code calculated the response to a field by perturbation theory in r²SCAN, on the structure from r²SCAN."], "by_quantity": ["birefringence: r²SCAN, on the structure from r²SCAN, of the electrons alone, at long wavelengths; in size", "electronic permittivity: r²SCAN, on the structure from r²SCAN", "refractive index: r²SCAN, on the structure from r²SCAN, of the electrons alone, at long wavelengths"], "in_general": "Perturbation theory in the chosen functional, with no U, gives the electrons' response to a uniform field, with local fields and exchange and correlation. The structure and magnetic order stay the ground state's, so a difference between functionals is the electrons' alone. Against about 20 crystals' measurements, the mean permittivity in PBEsol was typically 10% high, in r²SCAN 4% high and in HSE06 2% off, more at narrow gaps. Our DFT code, or in a repeat VASP, gives the permittivity and the Born charges, and our own scripts impose the crystal's symmetry and the charges' sum rule, and take square roots for the indices."}, "notes": ["Our DFT code calculated the response to a field by perturbation theory in r²SCAN, on the structure from r²SCAN."], "structure": {"cell": {"a": 10.191}, "sites": [["Bi", "24f", 0.0165, 0.1762, 0.6813], ["Ge", "2a", 0, 0, 0], ["O", "8c", 0.1003, 0.1003, 0.1003], ["O", "8c", 0.3049, 0.3049, 0.3049], ["O", "24f", 0.0127, 0.3663, 0.2515]], "relaxed_in": "r²SCAN", "starting_structure": "a measured one from the Crystallography Open Database"}, "values": {"electronic_permittivity_in_r²SCAN": 5.68, "refractive_index_in_r²SCAN": 2.384, "birefringence_in_r²SCAN": 0}, "notes_on_the_results": {"notes": ["Electronic permittivity ε∞, with the ions held: 5.68. Well below the gap and above the vibrations, the mean gives a refractive index of 2.384.", "Born charges in e, as means over directions: Bi +4.26 (principal values +3.34, +4.39 and +5.05), Ge +3.27, O1 −2.64, O2 −2.83 (principal values −3.62, −3.62 and −1.25), O3 −2.71 (principal values −4.01, −2.55 and −1.57)."]}, "run_times": {"this_calculation": ["Our DFT code, r²SCAN single point (33 atoms, 3×3×3 k-mesh): 36 s on 4 vCPUs (AMD EPYC).", "Our DFT code, r²SCAN DFPT permittivity and Born charges with their ground state (33 atoms, 3×3×3 k-mesh, 4×4×4 k-mesh for the field's response in a reduced basis): 6.4 min on 16 vCPUs (Intel Xeon).", "Together these used 1.8 vCPU-hours."]}}